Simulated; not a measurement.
{"material": "amorphous Si₁O₁.₂₂N₀.₅₂ on monolayer WS₂", "family": "amorphous insulators on monolayer channels", "design": {"channel": "WS2", "host": "Si", "guest": null, "share": 0.2, "nitrogen": 0.3}, "what": "one periodic stack of amorphous Si₁O₁.₂₂N₀.₅₂ and monolayer WS₂, with two interfaces", "formula": "W12H8N26O61S24Si48", "method": "A stack is periodic, with one perfect trigonal prismatic sheet of 12 formula units between the two faces of a film of the insulator. The film was melted and quenched alone by the learned potential PET-MAD, with every mass set to 25 u, and four hydrogens on each face, which extra anions balance (two H₂O in an oxide). Restraints kept it within 21 Å, the anions apart, and each hydrogen on an anion near its face. That potential, with D3's dispersion, laid the sheet on the film and set the stack's height. Then r²SCAN+rVV10 relaxed its atoms for up to about eight steps at Γ, and r²SCAN at one other k-point lined up the sheet and the film's middle by the potentials at their atoms. The insulator's edges are medians over 6 cells of the glass alone, which PET-MAD quenched and r²SCAN relaxed. They are from PBE0 with 1/ε∞ of exact exchange, in one snapshot of PET-MAD's zero-point and 300 K vibrations. The sheet is cut from the 2H crystal, as r²SCAN+rVV10 relaxes that. Its edges are the free sheet's in HSE06, each moved as spin–orbit coupling moves r²SCAN's. The code is our DFT code, but for the crystal, the spin–orbit shifts and the glass's ε∞, which are VASP's. VASP is version 6.6.1, in our patched build r9 for the channel, and its unpatched build for the permittivity. Stacks and cells of the glass are tested by their structures, with limits of our own, and those that fail are left out of the means. A stack fails if its film flew apart in the melt, if its film is polarised, if it holds a molecule of N₂, or if it partly crystallised. A cell of the glass fails for either of the last two reasons, and also counts as partly crystallised if neighbouring cations' bond-order vectors q₆ overlap by over 0.5 on average. One with a bond between two anions is also run in r²SCAN on 2×2×2 k-points, and fails unless it has a gap of at least 0.5 eV there. Any that fail several tests are counted under only one. The method's own check against measurements was made without these tests. A film counts as polarised if its ions' formal charges, such as −2 for O, add up to a dipole of over 15 e Å, or if its potential varies by over 1 eV with depth. That potential is r²SCAN's at the atoms, less the bulk glass's, averaged over each of six layers 3 Å deep, and without the part that the two surfaces share in the median of this design's films. In 1 of the 6 cells of the glass that count, the conduction edge passes over a different number of empty levels in the snapshot than at rest, so its shift with the vibrations is partly a change of level.", "check_against_measurements": {"summary": "This method failed its check, against 20 barriers for holes by photoemission on MoS₂ and WS₂ of one or more layers. A change of insulator was 1.31 eV off (root mean square), where 0.5 was allowed and predicting no change gives 1.28. The values were 1.0 eV off, and the worst, one each of TiO₂ and ZnO, 2.5 eV. Three changes of channel on silica were 0.95 eV off, against 0.57. Six conduction edges by internal photoemission were from 0.4 eV too low to 1.4 eV too high. These figures are from before hydrogen was tethered to the anions in the melt. The channel's gap, which the barrier for electrons subtracts, is unchecked, as are the density, the permittivity and the bonds.", "properties": {}}, "caveats": ["A stack has a gap if r²SCAN gives it over 0.3 eV at its one k-point. The others are averaged in, and the mean is unsound if they are the majority.", "By our own rule, a cell is partly crystallised if its cations' strongest Bragg peak is over half a perfect crystal's. Glassy ones have 0.15 to 0.4 of it, and some lie between.", "The hybrid's gaps of these glasses can miss those of real films by about 2 eV either way. Silica's is 9.9 eV against a measured 8.9 (Afanas'ev and Stesmans, 2000).", "The quick quench leaves defects in some films, such as molecules of water, or silicon with under four anions."], "caution": "Some of these results are doubtful; see the notes after them.", "against_photoemission": "This very pair wasn't compared. In the check's SiO₂ on monolayer WS₂, the barrier for holes is 0.97 eV above one group's measured value. In the check's SiO₂ on multilayer WS₂, the insulator's conduction edge over the channel's valence edge is 0.59 eV above one group's measured value, and the barrier for holes is 0.85 eV above one group's measured value. Nitrogen moves the valence edge, and this design may miss by another amount.", "this_stack": {"electron_barrier_ev": 2.961, "hole_barrier_ev": 1.528, "r2scan_gap_at_one_k_point_ev": 0.016}, "mean_of_all_stacks": {"electron_barrier_ev": 2.735, "hole_barrier_ev": 1.751, "percent_with_a_gap": 66.667}, "stacks_in_the_mean": "3 of 16", "partly_crystallised": false, "strongest_bragg_peak_of_the_cations": 0.206, "closest_pair_across_without_hydrogen": {"atoms": "S–O", "angstrom": 2.97}, "hydrogens_on_no_anion": 0, "oxygens_with_two_or_more_hydrogens": 0, "silicons_with_under_four_anions": 5, "quench_ps": 13.8, "structure_from_learned_potential": {"lattice_angstrom": [[10.97, 0.0, 0.0], [-5.485, 9.5, 0.0], [0.0, 0.0, 27.541]], "sites_fractional": [["W", 0.1549, 0.6732, 0.0588], ["S", 0.8219, 0.3414, 0.0033], ["S", 0.8213, 0.339, 0.1156], ["W", 0.3216, 0.0064, 0.0583], ["S", 0.9872, 0.6735, 0.0031], ["S", 0.9895, 0.6741, 0.1162], ["W", 0.1548, 0.1733, 0.0578], ["S", 0.8227, 0.8402, 0.0016], ["S", 0.8212, 0.8415, 0.1153], ["W", 0.3224, 0.5079, 0.0578], ["S", 0.9884, 0.1742, 0.0013], ["S", 0.9878, 0.1723, 0.1147], ["W", 0.4888, 0.8405, 0.058], ["S", 0.1544, 0.5069, 0.002], ["S", 0.1565, 0.5072, 0.1154], ["W", 0.4895, 0.3404, 0.0577], ["S", 0.1536, 0.0049, 0.0018], ["S", 0.1555, 0.0079, 0.1152], ["W", 0.6552, 0.6738, 0.0584], ["S", 0.3218, 0.3405, 0.0009], ["S", 0.3236, 0.3418, 0.1133], ["W", 0.8218, 0.007, 0.0578], ["S", 0.4896, 0.6745, 0.0013], ["S", 0.4885, 0.6745, 0.1148], ["W", 0.6543, 0.1729, 0.0582], ["S", 0.3207, 0.8388, 0.0016], ["S", 0.3228, 0.8404, 0.1151], ["W", 0.8216, 0.5076, 0.0596], ["S", 0.488, 0.1725, 0.0013], ["S", 0.4882, 0.1737, 0.1148], ["W", 0.9878, 0.8398, 0.0592], ["S", 0.657, 0.508, 0.0017], ["S", 0.6537, 0.5069, 0.1154], ["W", 0.9893, 0.34, 0.0589], ["S", 0.6553, 0.0069, 0.001], ["S", 0.6556, 0.0076, 0.1142], ["N", 0.1674, 0.2382, 0.216], ["N", 0.8404, 0.0466, 0.8883], ["N", 0.452, 0.5048, 0.8559], ["O", 0.1428, 0.1523, 0.7844], ["O", 0.0953, 0.6476, 0.9117], ["O", 0.947, 0.97, 0.2725], ["O", 0.478, 0.816, 0.4876], ["Si", 0.1209, 0.9956, 0.5878], ["Si", 0.8634, 0.1063, 0.4079], ["O", 0.1187, 0.2181, 0.3096], ["Si", 0.7748, 0.5606, 0.3454], ["N", 0.3078, 0.0887, 0.7228], ["Si", 0.7891, 0.6286, 0.8309], ["Si", 0.4453, 0.3688, 0.4789], ["Si", 0.74, 0.0872, 0.5044], ["Si", 0.9752, 0.5303, 0.873], ["O", 0.733, 0.6269, 0.3899], ["O", 0.5862, 0.0593, 0.5198], ["O", 0.177, 0.069, 0.3798], ["O", 0.3059, 0.3801, 0.6268], ["Si", 0.7668, 0.3816, 0.7079], ["N", 0.3301, 0.6419, 0.8896], ["Si", 0.8936, 0.0552, 0.5884], ["O", 0.3927, 0.9002, 0.5771], ["O", 0.4874, 0.0291, 0.7682], ["O", 0.2897, 0.7013, 0.3288], ["Si", 0.969, 0.6446, 0.2608], ["O", 0.4128, 0.2468, 0.3362], ["Si", 0.4772, 0.4192, 0.8086], ["N", 0.3384, 0.9694, 0.3307], ["O", 0.7245, 0.3837, 0.5566], ["N", 0.2508, 0.7918, 0.7502], ["Si", 0.4706, 0.104, 0.717], ["Si", 0.3966, 0.0226, 0.6125], ["O", 0.8052, 0.0079, 0.5387], ["Si", 0.3393, 0.9127, 0.7953], ["N", 0.8846, 0.1709, 0.6191], ["N", 0.2129, 0.9606, 0.8004], ["O", 0.4666, 0.0277, 0.665], ["Si", 0.3092, 0.0873, 0.3505], ["O", 0.9004, 0.2066, 0.2754], ["O", 0.4006, 0.7012, 0.2457], ["O", 0.83, 0.3661, 0.6565], ["N", 0.0211, 0.8346, 0.7073], ["N", 0.8403, 0.0177, 0.3529], ["O", 0.464, 0.501, 0.3674], ["Si", 0.2751, 0.1274, 0.7818], ["Si", 0.1597, 0.1347, 0.4332], ["O", 0.026, 0.5128, 0.4264], ["O", 0.4817, 0.1725, 0.5837], ["Si", 0.2891, 0.3262, 0.5704], ["O", 0.7889, 0.757, 0.8606], ["Si", 0.3248, 0.5289, 0.7501], ["O", 0.7726, 0.5344, 0.7084], ["O", 0.9628, 0.9634, 0.605], ["O", 0.1117, 0.9973, 0.4674], ["N", 0.9174, 0.3558, 0.8924], ["N", 0.0954, 0.6066, 0.8269], ["O", 0.0156, 0.1456, 0.4285], ["Si", 0.2604, 0.4911, 0.6471], ["N", 0.9051, 0.6931, 0.3119], ["N", 0.1502, 0.4746, 0.756], ["Si", 0.9265, 0.41, 0.385], ["Si", 0.4041, 0.8672, 0.3441], ["Si", 0.1737, 0.9051, 0.7354], ["Si", 0.5817, 0.6061, 0.4064], ["Si", 0.4533, 0.6601, 0.8471], ["O", 0.015, 0.4272, 0.3366], ["Si", 0.2113, 0.3372, 0.2671], ["O", 0.9086, 0.7345, 0.2275], ["N", 0.4465, 0.3785, 0.5436], ["Si", 0.0408, 0.5865, 0.4791], ["Si", 0.1754, 0.5219, 0.5549], ["O", 0.1366, 0.6936, 0.2552], ["O", 0.0916, 0.8769, 0.5481], ["Si", 0.9827, 0.3814, 0.2801], ["Si", 0.9181, 0.6734, 0.7288], ["O", 0.4029, 0.6556, 0.79], ["O", 0.5482, 0.2945, 0.4848], ["O", 0.197, 0.3877, 0.5438], ["Si", 0.1321, 0.6221, 0.7654], ["O", 0.9705, 0.1842, 0.7292], ["O", 0.1857, 0.1556, 0.5678], ["O", 0.8431, 0.2563, 0.508], ["N", 0.1573, 0.46, 0.2617], ["Si", 0.4302, 0.9145, 0.519], ["O", 0.0072, 0.5897, 0.7283], ["Si", 0.6796, 0.8619, 0.3436], ["Si", 0.7781, 0.9017, 0.8512], ["N", 0.3001, 0.2787, 0.4489], ["Si", 0.9808, 0.1113, 0.7804], ["Si", 0.5632, 0.8101, 0.2631], ["O", 0.6019, 0.2634, 0.7142], ["N", 0.6889, 0.7706, 0.2913], ["O", 0.8387, 0.5485, 0.8698], ["Si", 0.9867, 0.3249, 0.758], ["O", 0.8547, 0.2475, 0.3994], ["O", 0.8926, 0.6928, 0.7861], ["N", 0.9708, 0.242, 0.8131], ["N", 0.7245, 0.0161, 0.4477], ["O", 0.6347, 0.8973, 0.2133], ["O", 0.8061, 0.4448, 0.3686], ["Si", 0.9509, 0.1016, 0.3033], ["O", 0.6372, 0.4729, 0.3094], ["Si", 0.2234, 0.7011, 0.8706], ["O", 0.4088, 0.2495, 0.8125], ["O", 0.0925, 0.4096, 0.6596], ["Si", 0.5533, 0.3017, 0.5449], ["O", 0.0423, 0.7331, 0.4676], ["O", 0.2707, 0.5949, 0.6031], ["N", 0.5984, 0.8233, 0.8535], ["Si", 0.1427, 0.8847, 0.4924], ["Si", 0.8558, 0.7947, 0.2754], ["Si", 0.5608, 0.8697, 0.4355], ["O", 0.4516, 0.8915, 0.4015], ["O", 0.3108, 0.9341, 0.4911], ["O", 0.5393, 0.5347, 0.4591], ["O", 0.6469, 0.5005, 0.8062], ["Si", 0.8675, 0.4056, 0.5303], ["O", 0.3934, 0.4307, 0.7613], ["O", 0.9891, 0.4342, 0.5772], ["Si", 0.4729, 0.4103, 0.3232], ["N", 0.5574, 0.8936, 0.3149], ["O", 0.3573, 0.5738, 0.6931], ["O", 0.3784, 0.4166, 0.2794], ["O", 0.8483, 0.3404, 0.7499], ["O", 0.3469, 0.8539, 0.8494], ["Si", 0.2474, 0.6397, 0.2738], ["Si", 0.9035, 0.2064, 0.868], ["N", 0.1814, 0.6218, 0.5111], ["O", 0.2374, 0.9939, 0.6232], ["N", 0.6076, 0.7723, 0.3987], ["Si", 0.9436, 0.336, 0.6308], ["O", 0.8599, 0.9569, 0.7973], ["N", 0.8959, 0.4624, 0.2546], ["H", 0.7893, 0.4053, 0.2545], ["H", 0.1526, 0.1397, 0.2174], ["H", 0.7284, 0.9766, 0.2162], ["H", 0.2118, 0.2844, 0.1842], ["H", 0.8704, 0.3402, 0.9256], ["H", 0.4806, 0.4896, 0.8891], ["H", 0.5675, 0.8933, 0.8624], ["H", 0.2821, 0.5467, 0.9058]]}, "structure_after_r2scan": {"lattice_angstrom": [[10.97, 0.0, 0.0], [-5.485, 9.5, 0.0], [0.0, 0.0, 27.541]], "sites_fractional": [["W", 0.1674, 0.724, 0.0598], ["S", 0.8344, 0.3925, 0.004], ["S", 0.8339, 0.3908, 0.117], ["W", 0.3343, 0.0574, 0.0595], ["S", 0.0006, 0.7249, 0.0032], ["S", 0.0021, 0.725, 0.1171], ["W", 0.1675, 0.2243, 0.0597], ["S", 0.8341, 0.8909, 0.0028], ["S", 0.8345, 0.8916, 0.117], ["W", 0.3348, 0.5584, 0.0599], ["S", 0.001, 0.2247, 0.0028], ["S", 0.0006, 0.2238, 0.1167], ["W", 0.5012, 0.891, 0.0597], ["S", 0.1676, 0.5567, 0.0036], ["S", 0.1681, 0.5581, 0.1172], ["W", 0.5016, 0.3911, 0.0597], ["S", 0.167, 0.0573, 0.0028], ["S", 0.168, 0.0572, 0.1164], ["W", 0.6678, 0.7247, 0.0601], ["S", 0.3347, 0.3914, 0.0027], ["S", 0.3354, 0.3921, 0.1162], ["W", 0.8342, 0.0578, 0.0596], ["S", 0.5017, 0.7246, 0.0028], ["S", 0.5007, 0.7246, 0.1167], ["W", 0.6672, 0.2239, 0.0598], ["S", 0.3338, 0.89, 0.0026], ["S", 0.3346, 0.8909, 0.1166], ["W", 0.8347, 0.5591, 0.0604], ["S", 0.5011, 0.2243, 0.0027], ["S", 0.5005, 0.2238, 0.1167], ["W", 0.0005, 0.8908, 0.06], ["S", 0.6684, 0.5585, 0.0031], ["S", 0.6673, 0.5579, 0.1171], ["W", 0.0013, 0.3908, 0.0603], ["S", 0.6678, 0.0578, 0.0025], ["S", 0.6676, 0.0579, 0.1165], ["N", 0.1682, 0.2178, 0.2172], ["N", 0.8384, 0.0369, 0.888], ["N", 0.4474, 0.4945, 0.8552], ["O", 0.1362, 0.1396, 0.7842], ["O", 0.0881, 0.6384, 0.9112], ["O", 0.945, 0.9558, 0.2722], ["O", 0.4755, 0.8031, 0.4877], ["Si", 0.1213, 0.9839, 0.5884], ["Si", 0.8599, 0.0914, 0.4067], ["O", 0.1146, 0.2051, 0.3103], ["Si", 0.7708, 0.5456, 0.3444], ["N", 0.305, 0.0748, 0.7237], ["Si", 0.785, 0.6196, 0.8299], ["Si", 0.4469, 0.3589, 0.4797], ["Si", 0.7394, 0.0736, 0.5032], ["Si", 0.9693, 0.5196, 0.8726], ["O", 0.7296, 0.6116, 0.3894], ["O", 0.5869, 0.0485, 0.5198], ["O", 0.1808, 0.0593, 0.381], ["O", 0.3048, 0.3684, 0.6272], ["Si", 0.764, 0.3706, 0.7069], ["N", 0.3252, 0.6314, 0.8896], ["Si", 0.8885, 0.0412, 0.5883], ["O", 0.393, 0.8873, 0.5773], ["O", 0.4861, 0.0188, 0.7681], ["O", 0.2848, 0.6847, 0.3281], ["Si", 0.9645, 0.6292, 0.2598], ["O", 0.4097, 0.232, 0.334], ["Si", 0.4743, 0.4113, 0.8077], ["N", 0.3332, 0.9527, 0.3296], ["O", 0.7239, 0.3698, 0.5555], ["N", 0.2474, 0.7813, 0.7502], ["Si", 0.471, 0.0927, 0.7167], ["Si", 0.3955, 0.0091, 0.6125], ["O", 0.8047, 0.9945, 0.5377], ["Si", 0.3388, 0.9011, 0.7952], ["N", 0.8747, 0.155, 0.6187], ["N", 0.2131, 0.9523, 0.7996], ["O", 0.4655, 0.0149, 0.6653], ["Si", 0.3085, 0.0736, 0.3495], ["O", 0.8973, 0.1916, 0.2739], ["O", 0.3971, 0.6888, 0.2446], ["O", 0.8286, 0.3564, 0.6557], ["N", 0.0189, 0.8224, 0.706], ["N", 0.8368, 0.0034, 0.352], ["O", 0.4591, 0.4808, 0.3686], ["Si", 0.2706, 0.1198, 0.782], ["Si", 0.1547, 0.1195, 0.4332], ["O", 0.0181, 0.5009, 0.4244], ["O", 0.4805, 0.159, 0.5837], ["Si", 0.289, 0.3135, 0.5711], ["O", 0.7848, 0.7474, 0.8594], ["Si", 0.3216, 0.5196, 0.7495], ["O", 0.7695, 0.5234, 0.7076], ["O", 0.964, 0.9548, 0.605], ["O", 0.1139, 0.988, 0.469], ["N", 0.9112, 0.3455, 0.8923], ["N", 0.0908, 0.5952, 0.8264], ["O", 0.013, 0.1314, 0.428], ["Si", 0.2569, 0.4787, 0.6467], ["N", 0.9018, 0.6778, 0.3114], ["N", 0.1463, 0.4631, 0.7555], ["Si", 0.9205, 0.3948, 0.383], ["Si", 0.399, 0.8502, 0.3436], ["Si", 0.1709, 0.8912, 0.7348], ["Si", 0.5791, 0.5921, 0.4058], ["Si", 0.4492, 0.6507, 0.8472], ["O", 0.0099, 0.414, 0.3348], ["Si", 0.2075, 0.322, 0.2669], ["O", 0.9045, 0.7198, 0.2269], ["N", 0.4468, 0.3664, 0.5439], ["Si", 0.0376, 0.5736, 0.4772], ["Si", 0.1699, 0.5035, 0.5547], ["O", 0.1325, 0.6788, 0.2545], ["O", 0.0915, 0.864, 0.549], ["Si", 0.9785, 0.3668, 0.2782], ["Si", 0.9139, 0.6605, 0.7284], ["O", 0.3976, 0.6454, 0.7899], ["O", 0.5448, 0.28, 0.4845], ["O", 0.1949, 0.3716, 0.5439], ["Si", 0.1286, 0.6101, 0.7651], ["O", 0.9646, 0.1729, 0.7292], ["O", 0.191, 0.1431, 0.5679], ["O", 0.844, 0.2428, 0.5064], ["N", 0.1538, 0.4448, 0.2604], ["Si", 0.4317, 0.904, 0.5192], ["O", 0.0062, 0.5808, 0.727], ["Si", 0.6757, 0.8476, 0.3426], ["Si", 0.7729, 0.892, 0.8513], ["N", 0.295, 0.2644, 0.4521], ["Si", 0.9742, 0.1009, 0.7806], ["Si", 0.5596, 0.7974, 0.2624], ["O", 0.5988, 0.2527, 0.7135], ["N", 0.6861, 0.7582, 0.29], ["O", 0.833, 0.5377, 0.8682], ["Si", 0.9824, 0.3143, 0.7578], ["O", 0.854, 0.2341, 0.3988], ["O", 0.8911, 0.6845, 0.7853], ["N", 0.9663, 0.2327, 0.813], ["N", 0.721, 0.0016, 0.4467], ["O", 0.6311, 0.8894, 0.2133], ["O", 0.7973, 0.4259, 0.3673], ["Si", 0.9474, 0.0877, 0.3024], ["O", 0.6333, 0.4615, 0.3082], ["Si", 0.2172, 0.6887, 0.8708], ["O", 0.4055, 0.2409, 0.8118], ["O", 0.0889, 0.3949, 0.6591], ["Si", 0.5525, 0.2876, 0.5447], ["O", 0.0418, 0.7223, 0.4675], ["O", 0.2666, 0.581, 0.6022], ["N", 0.5934, 0.8144, 0.8537], ["Si", 0.1425, 0.8723, 0.4933], ["Si", 0.8527, 0.7803, 0.2748], ["Si", 0.5564, 0.8548, 0.4347], ["O", 0.4454, 0.8748, 0.4012], ["O", 0.3103, 0.922, 0.4919], ["O", 0.5365, 0.5212, 0.459], ["O", 0.6436, 0.4929, 0.8041], ["Si", 0.8667, 0.3905, 0.5292], ["O", 0.3904, 0.4214, 0.7603], ["O", 0.9879, 0.4187, 0.5763], ["Si", 0.4695, 0.3968, 0.3223], ["N", 0.5521, 0.878, 0.3147], ["O", 0.3533, 0.5645, 0.6925], ["O", 0.3748, 0.4062, 0.2795], ["O", 0.8452, 0.3319, 0.7496], ["O", 0.3397, 0.8427, 0.8495], ["Si", 0.2434, 0.6247, 0.2726], ["Si", 0.899, 0.1965, 0.8681], ["N", 0.1749, 0.602, 0.5101], ["O", 0.2364, 0.9795, 0.6244], ["N", 0.6031, 0.757, 0.3979], ["Si", 0.9397, 0.3209, 0.6305], ["O", 0.8533, 0.9466, 0.7969], ["N", 0.8919, 0.4477, 0.2525], ["H", 0.7857, 0.3882, 0.2495], ["H", 0.1454, 0.117, 0.2215], ["H", 0.7257, 0.9673, 0.2165], ["H", 0.22, 0.2587, 0.1859], ["H", 0.8588, 0.3293, 0.9244], ["H", 0.4714, 0.4761, 0.8889], ["H", 0.5629, 0.8819, 0.8662], ["H", 0.2798, 0.5369, 0.9065]]}, "definitions": "The barrier for holes is the channel's valence edge less the insulator's, and that for electrons is the insulator's conduction edge less the channel's. By our own rule, the glass's valence edge passes over one filled level for every 20 anions, which in oxides usually puts it 0.2 to 0.7 eV under the highest, and with nitrogen can put it further. Its conduction edge passes over up to as many empty levels that are spread over fewer than ten atoms.", "notes_on_the_results": {"caveats": ["The barriers rest on the dipoles of the film's faces, which the potential and the assumed amount of hydrogen set, and the standard errors leave that out. The potential feels no long-range field, and nothing keeps a film unpolarised. So a stack's barriers are for the film's middle, between faces whose own can differ by up to 1 eV in the stacks that count. An insulator that is grown on a sheet may meet it quite differently, and its screening of the sheet's gap isn't included."]}, "run_times": ["r²SCAN and HSE06 on the channel in our DFT code, 2 runs (3 to 12 atoms): 22 to 28 s each on 16 vCPUs (AMD EPYC, Intel Xeon).", "melt, quench and vibrations of the glass with PET-MAD, 6 runs (118 atoms): 2,823 to 2,901 s each on 4 vCPUs (AMD EPYC).", "r²SCAN relaxation of the glass in our DFT code, 6 runs (118 atoms): 81 to 374 s each on 16 vCPUs (AMD EPYC, Intel Xeon).", "levels of the glass in our DFT code, once with HSE06 and twice with dielectric-dependent PBE0, 6 runs (118 atoms): 159 to 203 s each on 16 vCPUs (AMD EPYC).", "melt and quench of the film with PET-MAD, 16 runs (143 atoms): 2,606 to 3,207 s each on 4 vCPUs (AMD EPYC).", "relaxation of the sheet on the film with PET-MAD and D3, 16 runs (179 atoms): 209 to 434 s each on 4 vCPUs (Intel Xeon).", "r²SCAN+rVV10 relaxation of the stack in our DFT code, 16 runs (179 atoms): 82 to 171 s each on 16 vCPUs (AMD EPYC)."]}